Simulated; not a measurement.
{"formula": "Sc4Ru2CuSn", "space_group": "R-3m", "property": "Mössbauer parameters", "of": {"nucleus": "99Ru"}, "method": {"name": "r²SCAN", "program": "dft", "known_error": "In our tests its isomer shifts missed 11 measured ones by 0.06 mm/s on average, of a range of 1.9."}, "notes": ["The parameters are for atoms at rest. Velocities are for the γ ray of 89.4 keV. The coupling is eQVzz, for the excited level's tabulated quadrupole moment Q of +231 mb (Stone, IAEA, INDC(NDS)-0833, 2021).", "The isomer shift is against Ru metal, from the density at the nucleus by a straight line that is fitted to the measured shifts of 11 sites. Four of those are complex ions, which we calculated in salts of our own choice. We haven't compared this nucleus's calculated couplings with measured ones.", "Spin–orbit coupling is left out, which can move the gradients at and beside Sn. In our tests it moved some heavy elements' by next to nothing, and Bi's in Bi₂Se₃ by over half."], "values": {"sites": {"Ru": {"isomer_shift_mm_per_s": 0.01, "quadrupole_coupling_mm_per_s": -0.01, "Vzz_1e21_V_per_m2": -0.123, "asymmetry": 0, "Vzz_axis": "along c (towards a neighbouring Sc)"}}}, "structure": {"cell": {"a": 4.649, "c": 22.855}, "sites": [["Sc", "6c", 0, 0, 0.1178], ["Sc", "6c", 0, 0, 0.3694], ["Ru", "6c", 0, 0, 0.2488], ["Cu", "3a", 0, 0, 0], ["Sn", "3b", 0, 0, 0.5]], "relaxed_in": "r²SCAN", "starting_structure": "a calculated one from the Alexandria database"}, "ground_state": {"method": "r²SCAN", "program": "dft", "energy_above_hull_meV_per_atom": 82, "magnetic_order": "none"}, "notes_on_the_results": {"notes": ["By Löwdin's projections, Ru's d orbitals hold 7.59 electrons, and dxy + dx²−y² − (dxz + dyz)/2 − dz² is +0.02, with z along the axis of Vzz. These counts move charge from anions to cations, so they compare only between sites with like neighbours, and to about 0.03 electron. A positive imbalance makes Vzz more positive, but uneven p orbitals, which aren't counted, often outweigh it."]}, "run_times": {"this_property": ["r²SCAN single point with electric field gradients (8 atoms, 2,916 k-points): 19 s on 16 vCPUs (AMD EPYC).", "r²SCAN single point with electric field gradients (8 atoms, 1,372 k-points): 28 s on 4 vCPUs (AMD EPYC).", "r²SCAN single point (8 atoms, 784 k-points): 19 s on 4 vCPUs (AMD EPYC).", "Together these used 8.2 vCPU-minutes."]}}